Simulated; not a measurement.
{"formula": "Mg2AgAu9", "space_group": "P4/mmm", "property": "Bader charges", "method": {"name": "r²SCAN, with Bader's analysis of the density", "program": "our DFT code", "known_error": "In our tests on over 100 crystals, our DFT code's and VASP's mean charges of an element differed by 0.01 e in the median, and by about 0.3 e at most, in perchlorates, where our DFT code's match a calculation with all the electrons."}, "notes": ["Sites are numbered by element in the order of the structure's list, and are given only where an element's atoms differ by 0.05 e or more.", "A Bader charge is not an oxidation state: in a salt it's usually smaller, and in an alloy it also counts how the atoms share the space.", "Our own script averages the atoms' charges, and gives any maximum of the density on a bond between two like atoms of a non-metal or metalloid to those atoms.", "Electrons between the atoms, as in an electride, count as an atom's unless the density has a maximum there.", "The values leave out spin–orbit coupling."], "values": {"mean_charges_e": {"Mg": 1.65, "Ag": 0.27, "Au": -0.4}, "charges_of_unlike_sites_e": {"Au1": -0.13, "Au2": -0.53, "Au3": -0.53, "Au4": -0.33}, "mean_basin_volumes_Å3": {"Mg": 5.6, "Ag": 15.3, "Au": 20.2}}, "structure": {"cell": {"a": 4.096, "c": 12.391}, "sites": [["Mg", "2g", 0, 0, 0.332], ["Ag", "1a", 0, 0, 0], ["Au", "1c", 0.5, 0.5, 0], ["Au", "2e", 0, 0.5, 0.5], ["Au", "2h", 0.5, 0.5, 0.3344], ["Au", "4i", 0, 0.5, 0.1694]], "relaxed_in": "r²SCAN", "starting_structure": "a calculated one from the Alexandria database"}, "ground_state": {"method": "r²SCAN", "program": "our DFT code", "energy_above_hull_meV_per_atom": 8, "magnetic_order": "none"}, "run_times": {"this_property": ["Our DFT code, r²SCAN single point with Bader charges (12 atoms, 432 k-points): 26 s on 4 vCPUs (AMD EPYC)."]}}